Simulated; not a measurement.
{"formula": "BeGeN2", "space_group": "I-42d", "property": "point defect", "of": {"defect": "N vacancy"}, "method": {"name": "HSE06 supercell at one k-point, with the atoms held where r²SCAN left them after a search in PBEsol, and corrected for its size", "program": "VASP 6.6.1, with our DFT code for the band gap and the permittivities, and pydefect 0.10.1 for the correction", "known_error": "Seven anion vacancies' levels were 0.5 eV from measured ones on average."}, "notes": ["Charges from +3 to −3 were calculated, in a supercell of 96 atoms whose images lie 9.8 Å apart. There, at one mean-value k-point, away from Γ, VASP relaxed 19 defect structures with PBEsol, and then, with r²SCAN, the best at each charge that the defect held. A relaxation stops, often at its first step in the second functional, once it is predicted to gain under 4 meV more in the first or 8 meV in the second, and that gain is counted. One that runs out of steps may have up to 50 meV left. The size correction (after Kumagai and Oba) uses a static permittivity of 8.9 to 9.5 by axis.", "The remaining notes are on the crystal's structure and ground state.", "The gap in r²SCAN is typically 20 to 30% too narrow, by our tests."], "caution": "Some of these results are doubtful; see the notes after them.", "structure": {"cell": {"a": 4.177, "c": 8.429}, "sites": [["Be", "4a", 0, 0, 0], ["Ge", "4b", 0, 0, 0.5], ["N", "8d", 0.2321, 0.25, 0.125]], "relaxed_in": "r²SCAN", "starting_structure": "a calculated one from the Alexandria database"}, "values": {"host_band_gap_eV": 4.46, "stable_charges": [1, 0, -1], "transition_levels": [{"charges": "+1/0", "above_valence_band_eV": 3.17, "below_conduction_band_eV": 1.29}, {"charges": "0/-1", "above_valence_band_eV": 3.79, "below_conduction_band_eV": 0.67}]}, "ground_state": {"method": "r²SCAN", "program": "our DFT code", "energy_above_hull_meV_per_atom": 0, "magnetic_order": "none"}, "notes_on_the_results": {"notes": ["VASP then ran HSE06 on five of the defect's structures and on the perfect cell, with the atoms held. Those are the states that were stable in r²SCAN or might become so, and the hybrid hasn't tested any other charge. The valence-band top is the perfect cell's highest level, moved by r²SCAN's step from its k-point to the true top, and the gap of 4.5 eV is HSE06's by our DFT code.", "As the Fermi level rises through the gap, the defect's charge goes from +1 to 0, then −1. (+1/0) lies 3.17 eV above the valence-band top and 1.29 eV below the conduction-band bottom. (0/−1) lies 3.79 eV above the valence-band top and 0.67 eV below the conduction-band bottom.", "Counting from the valence-band top, the study from r²SCAN's energies, in the same gap, has (+1/0) at 3.13 eV; (0/−1) at 3.83 eV.", "At a charge of +1, its 2 nearest Be (at first 1.77 Å away) move about 0.35 Å outwards, and its 2 nearest Ge (at first 1.86 Å away) move about 0.1 Å inwards. At a charge of 0, with one unpaired electron and 76% of the atoms' spin on two Ge and two N, its 2 nearest Be (at first 1.77 Å away) move about 0.25 Å outwards, and its 2 nearest Ge (at first 1.86 Å away) move about 0.1 Å inwards. At a charge of −1, its 2 nearest Be (at first 1.77 Å away) move about 0.15 Å outwards, and its 2 nearest Ge (at first 1.86 Å away) move about 0.15 Å inwards.", "HSE06 often makes so wide a gap too narrow, by a few tenths of an eV or, in the widest, by over 2 eV, so levels may lie further from one edge or both than is given, and one just inside the true gap may be missed.", "Another form of this crystal is 3 meV per atom lower, so this one may be unstable to a distortion that this supercell can't hold."]}, "run_times": {"this_property": ["Our DFT code, r²SCAN single point (8 atoms, 128 k-points): 6 s on 4 vCPUs (AMD EPYC).", "Our DFT code, HSE06 single point with band energies (8 atoms, 75 k-points, bands at 1 k-point): 10 s on 16 vCPUs (AMD EPYC).", "Our DFT code, r²SCAN single point with band energies (8 atoms, 245 k-points, bands at 4 k-points): 4 s on 4 vCPUs (AMD EPYC).", "Our DFT code, r²SCAN DFPT Γ-point phonons, permittivity and Born charges with their ground state (8 atoms, 128 k-points, further k-points of its own for the field's response): 21 s on 4 vCPUs (AMD EPYC).", "pydefect, finite-size charge corrections, 26 runs: 2 to 4 s each on 4 vCPUs (AMD EPYC), summing to 62 s.", "Its runs, timed or not, include those on the perfect crystal, and the semilocal search for the defect's structures."]}}